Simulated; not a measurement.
{"formula": "HgCd7Te8", "space_group": "F-43m", "property": "point defect", "of": {"defect": "Hg on Cd's site", "site": ["Cd", "24g", 0.0003, 0.25, 0.25]}, "method": {"name": "DD-RSH-CAM supercell at one k-point, with the atoms relaxed from where r²SCAN+rVV10 left them after a search in PBEsol, and corrected for its size, with r²SCAN+rVV10's changes of energy in a larger supercell of 128 atoms", "program": "VASP 6.6.1, with our DFT code for the band gap and the permittivities, and pydefect 0.10.1 for the correction", "known_error": "This sort of defect wasn't checked systematically, but donors' levels deeper than 0.1 eV were 0.4 eV from measured ones on average, and anion vacancies' 0.2 eV; those tests had no larger supercell and no relaxation in the hybrid."}, "notes": ["An electron that might trap itself beside it wasn't sought. Only the nearest neighbours are listed, so longer bonds may be left out. An element's sites are numbered in the order in which the structure lists them.", "The remaining notes are on the crystal's structure and ground state.", "Without spin–orbit coupling, a narrow gap in r²SCAN+rVV10 of a compound of Sb, Te, Hg or Tl can be too wide as well as too narrow.", "With spin–orbit coupling a gap in r²SCAN+rVV10 is usually too narrow, so it needn't be nearer the real one than the gap without."], "caution": "The crystal's structure or ground state is in some doubt; see the notes after the results.", "values": {"host_band_gap_eV": 1.64, "stable_charges": [0], "transition_levels": []}, "structure": {"cell": {"a": 13.037}, "sites": [["Hg", "4a", 0, 0, 0], ["Cd", "4b", 0.5, 0.5, 0.5], ["Cd", "24g", 0.0003, 0.25, 0.25], ["Te", "16e", 0.375, 0.375, 0.375], ["Te", "16e", 0.8747, 0.8747, 0.8747]], "relaxed_in": "r²SCAN+rVV10", "starting_structure": "an ordered model of a disordered alloy, made by putting other elements into a structure from the Materials Project or the Crystallography Open Database and relaxing it with the learned potential PET-OMat"}, "ground_state": {"method": "r²SCAN+rVV10", "program": "our DFT code", "energy_above_hull_meV_per_atom": 2, "magnetic_order": "none"}, "notes_on_the_results": {"notes": ["Charges from +2 to −2 were calculated, in a supercell of 64 atoms whose images lie 13.0 Å apart. There, at one mean-value k-point, away from Γ, VASP relaxed 39 defect structures with PBEsol, and then, with r²SCAN+rVV10, the best at each charge that the defect held. A relaxation stops, often at its first step in the second functional, once it is predicted to gain under 4 meV more in the first or 8 meV in the second, and that gain is counted. One that runs out of steps may have up to 50 meV left. The size correction (after Kumagai and Oba) uses a static permittivity of 11.7. Each of two sites of Cd had its own search through the charges. The numbers here are for the site Cd2, on which the defect costs least in r²SCAN+rVV10, to within 0.1 eV, in mid-gap.", "VASP then relaxed the perfect cell and two of the defect's structures in DD-RSH-CAM, on the same lattice but without dispersion forces. The perfect cell's atoms moved by up to 0.02 Å, which gained 0.01 eV, and the defect's structures were given the same moves beforehand. The valence-band top is the perfect cell's highest level, moved by r²SCAN's step from its k-point to the true top, and the gap of 1.6 eV is DD-RSH-CAM's by our DFT code. These values leave out spin–orbit coupling, which narrows the ground state's gap by 0.25 eV. DD-RSH-CAM's share of exact exchange falls from 100% at short range to 12% at long range, which is the inverse of the crystal's electronic permittivity, and is half way between at 0.4 Å.", "With r²SCAN+rVV10, VASP also relaxed the states that are stable or nearly so in a larger supercell, of 128 atoms whose images lie 18.4 Å apart, and corrected them likewise. That changed their energies by 0.00 eV at 0. DD-RSH-CAM wasn't run in that cell, and its energies at those charges are given the same changes.", "The defect is neutral at every Fermi level, with no level found in the gap. No positive state was found to be stable in the gap (though the crossing (+2/0) lies only 0.11 eV inside the valence band). No negative state was found to be stable in the gap.", "Counting from the valence-band top, the study from r²SCAN+rVV10's energies, in HSE06's gap of 1.3 eV, has no level in the gap.", "At a charge of 0, it has 4 Te at 2.83 Å, where Cd had 4 Te at 2.82 Å.", "At a charge of +2 it can rearrange, but the best such structure that was found misses being stable by 0.23 eV where it comes nearest: it has 4 Te at 2.67 to 3.13 Å, where Cd had 4 Te at 2.82 Å, and lies 1.1 Å off the site, and 2 Te atoms have moved 0.9 Å towards the defect's site, and two Te have formed a bond of 2.79 Å.", "The defect's own relaxation in DD-RSH-CAM gained 0.06 eV at +2 and 0.00 eV at 0.", "The levels on the other site are only for information, and are from r²SCAN+rVV10's energies in the first supercell, counted from HSE06's valence-band top. On Cd1 it costs 0.01 eV more in mid-gap, and has no level in the gap.", "The remaining notes are on the crystal's structure and ground state.", "The ground state's band edges weren't searched for again with spin–orbit coupling, so its gap with that may be too wide."]}, "run_times": {"this_property": ["Our DFT code, r²SCAN DFPT permittivity and Born charges with their ground state (16 atoms, 4×4×4 k-mesh, further k-points of its own for the field's response): 86 s on 16 vCPUs (AMD EPYC).", "Our DFT code, RPA@r²SCAN dielectric matrix at one q-point with its ground state (16 atoms, 1 k-point, 2,311 empty bands, 100 eV screening cutoff): 75 s on 16 vCPUs (AMD EPYC).", "Our DFT code, DD-RSH-CAM single point (16 atoms, 3×3×3 k-mesh): 1.8 min on 16 vCPUs (AMD EPYC).", "Our DFT code, DD-RSH-CAM's screened stand-in single point with band energies (16 atoms, 3×3×3 k-mesh, bands at 1 k-point): 2.5 min on 16 vCPUs (AMD EPYC).", "Our DFT code, r²SCAN single point, 2 runs (16 atoms): 5 s (16 k-points) and 16 s (4×4×4 k-mesh) on 4 vCPUs (AMD EPYC).", "Our DFT code, r²SCAN single point with band energies (16 atoms, 4×4×4 k-mesh, bands at 20 k-points): 15 s on 16 vCPUs (AMD EPYC).", "Our DFT code, r²SCAN single point with band energies, 2 runs (16 atoms, 4×4×4 k-mesh): 23 s (bands at 2 k-points) and 26 s (bands at 4 k-points) on 4 vCPUs (AMD EPYC).", "Our DFT code, HSE06 single point with band energies (16 atoms, 3×3×3 k-mesh, bands at 1 k-point): 93 s on 16 vCPUs (AMD EPYC).", "Our DFT code, r²SCAN DFPT Γ-point phonons, permittivity and Born charges with their ground state (16 atoms, 4×4×4 k-mesh, further k-points of its own for the field's response): 3.0 min on 16 vCPUs (AMD EPYC).", "pydefect, finite-size charge corrections, 34 runs: 2 to 3 s each on 4 vCPUs, summing to 78 s.", "Its runs, timed or not, include those on the perfect crystal, and the semilocal search for the defect's structures."]}}